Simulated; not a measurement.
{"material": "amorphous SiO₂/largely crystalline HfO₂ with an oxide layer of 75% Po and 25% Dy", "family": "dipole layers between amorphous silica and largely crystalline hafnia", "design": {"dopant": "Dy", "codopant": "Po", "share": 75}, "added_cations_1e14_per_cm2": {"Dy": 1.81, "Po": 5.44}, "method": "Learned potentials made this structure. NEP89 quenched the two films, and PET-MAD relaxed them, and then, with every mass set to 25 u, melted the middle of the stack at 5000 K, held it at 3200 K for 4.5 ps, cooled it to 1400 K in 9 ps and then to 100 K, and relaxed it. r²SCAN in our DFT code at 500 eV (PAW, Γ point, dipole correction) then relaxed it for up to 12 steps, towards 0.12 eV/Å. Atoms tagged 0 stayed where the potentials put them, and those tagged 2 moved as one body. The undoped stacks' and crystalline oxides' values were calculated beforehand in our DFT code, with the same PAW files. A threshold shift is the vacuum step of a blank, which is the same stack with a layer of HfO₂, less this stack's. The learned potential is poor for open 4f shells, so it melted Y in place of Dy, and only the DFT relaxation tells the two apart. There Dy is trivalent, with its 4f electrons held in the core, so their levels are left out of the gap.", "check_against_measurements": "This method missed its check: for six elements, differences between mean shifts were 0.32 V off, where 0.25 was allowed and predicting no change gives 0.44. That supports a large change's direction, and not its size. The other quantities are unchecked. Measured with Dy alone, in other stacks: about −0.25 V from a 1 nm cap, of which an unknown share reached the interface (Van Elshocht et al., Journal of Vacuum Science and Technology B 27, 209, 2009). No measured shift was compared for Po.", "limits": "There is no silicon channel, gate metal or fixed charge, and the layer was put at the interface by hand. The potentials have no explicit long-range electrostatics. PET-MAD's energies favour large dipoles more than r²SCAN's do, so it probably exaggerates differences between layers. The slab's free faces can set its gap. The melt's height is fixed by an assumed volume for each oxide, which the added thickness mostly repeats.", "note": "This is one small glass. Its step scatters from glass to glass by 0.6 to 1.2 V, depending on the layer, so only the mean of many is a prediction. A state's shares are as our DFT code divides it among the atoms, and another division would give other shares.", "caution": "Some of these results are doubtful; see the notes after them.", "zero_of_the_shifts": "The blank only adds HfO₂ to HfO₂, which should shift nothing, yet its vacuum step lies 0.26 ± 0.05 V from that of the stack with no layer, for an unknown cause. So the zero of these shifts is unsure by about that much, and those from the blank were mostly more negative than the measured ones.", "threshold_shift_of_all_cells_V": {"mean": -0.756, "standard_error": 0.068, "cells": 127, "mean_from_the_stack_with_no_layer": -0.495}, "r2SCAN": {"vacuum_step_hafnia_less_silica_eV": -1.755, "slab_gap_eV": 2.833, "highest_filled_state_shares": {"O": 0.92, "Si": 0.01, "Hf": 0.02, "Po": 0.04, "Dy": 0.0}, "lowest_empty_state_shares": {"O": 0.46, "Si": 0.0, "Hf": 0.05, "Po": 0.49, "Dy": 0.0}, "threshold_shift_V": 0.327, "largest_force_left_eV_per_angstrom": 0.366, "dopants": {"Dy": {"effective_coordination_number": 5.54, "oxygen_bond_angstrom": 2.253, "share_of_its_oxygens_on_Si": 0.36, "share_of_its_oxygens_on_Hf": 0.55}, "Po": {"effective_coordination_number": 3.95, "oxygen_bond_angstrom": 2.123, "share_of_its_oxygens_on_Si": 0.45, "share_of_its_oxygens_on_Hf": 0.55}}, "Si_O_Si_bridges": 41, "oxygens_on_one_Si": 14, "O_O_bonds": 0}, "structure_from_the_learned_potentials": {"cell_angstrom": [10.5, 10.5, 29.0], "elements": "O Si Si Si O O O Si O O O Si Si O Si O Si Si Si O Si O O Si O O O Si Si O O O O O Si O O Si O O Si O O O O Si O O Si O O O O Si O Si O O O Si Si O O Si O O O O O O O O O O O O O O O Hf O O O Hf O O O Hf O O Hf O Hf O O O O Hf O O O Hf O O Hf O O Hf Hf Hf O O O Hf O Hf O O O O O Hf Hf Hf Hf O O O Hf Hf O O Hf O O O Hf Hf Hf O Hf O O O O O Po Po O O O Po O O O O O Dy Po O Dy Po O Po O O O", "tags": "00111100000110111001000110100110001110100111110011010100111110001101111012212111111212121221211121122221122121122121221212122111122212221121222111111111111111111111111", "positions_angstrom": [[3.377, 3.662, 5.683], [4.443, 4.417, 6.666], [7.258, 6.711, 8.849], [8.627, 0.861, 16.015], [9.186, 4.892, 11.697], [3.123, 9.582, 13.061], [4.053, 10.207, 8.131], [3.452, 9.07, 7.128], [10.32, 10.194, 5.496], [0.429, 7.787, 6.779], [9.6, 4.135, 6.994], [3.909, 8.73, 11.904], [4.838, 0.117, 9.467], [0.727, 4.237, 5.039], [9.237, 1.001, 11.192], [4.373, 2.466, 14.736], [1.26, 7.752, 10.987], [1.226, 7.245, 8.128], [0.24, 4.218, 8.113], [6.04, 1.695, 11.993], [5.361, 7.169, 6.611], [0.87, 9.965, 7.951], [9.397, 2.346, 5.005], [8.826, 6.132, 14.523], [0.038, 1.101, 10.129], [4.699, 8.564, 6.224], [9.848, 0.944, 12.674], [9.644, 3.925, 5.407], [10.428, 0.563, 8.626], [0.365, 1.492, 18.146], [8.957, 10.316, 8.578], [4.219, 6.012, 6.544], [7.773, 5.666, 7.638], [6.551, 6.678, 5.619], [2.646, 3.509, 12.162], [4.368, 1.646, 9.544], [10.392, 4.005, 9.66], [0.819, 9.331, 6.451], [2.585, 1.931, 12.498], [2.749, 7.837, 7.966], [1.814, 3.294, 5.885], [8.083, 8.054, 9.217], [10.302, 9.046, 17.298], [5.36, 3.932, 16.485], [10.18, 3.853, 16.808], [6.813, 2.881, 11.295], [6.019, 4.172, 6.274], [0.948, 5.666, 8.224], [7.886, 9.635, 9.516], [6.392, 10.215, 9.262], [9.992, 1.498, 7.373], [0.632, 9.036, 11.773], [1.41, 1.772, 5.475], [4.477, 3.252, 9.603], [2.364, 9.515, 6.0], [7.235, 5.285, 6.129], [2.881, 7.737, 11.16], [3.431, 3.779, 10.73], [0.716, 7.941, 9.484], [0.147, 4.779, 11.092], [7.72, 5.51, 11.822], [4.112, 3.984, 8.191], [5.928, 7.349, 8.139], [10.37, 1.303, 5.791], [7.194, 6.057, 10.365], [1.045, 3.823, 12.007], [1.483, 3.366, 7.483], [8.342, 10.123, 11.015], [4.339, 9.931, 10.856], [7.548, 2.049, 15.624], [6.054, 3.461, 9.955], [8.346, 4.826, 5.012], [0.368, 8.658, 14.368], [3.361, 5.086, 22.177], [10.36, 10.335, 22.174], [8.118, 8.833, 19.238], [6.86, 7.613, 21.987], [4.823, 6.406, 20.355], [4.535, 3.612, 19.736], [3.41, 1.821, 19.768], [6.18, 9.653, 17.504], [1.558, 1.092, 20.365], [1.786, 3.471, 15.386], [10.361, 3.612, 23.563], [3.42, 10.195, 19.124], [8.609, 2.318, 23.934], [6.75, 5.042, 19.224], [1.61, 0.949, 22.457], [2.317, 9.177, 16.571], [5.109, 7.571, 23.942], [3.361, 3.611, 23.56], [7.935, 6.528, 13.148], [5.112, 0.948, 22.457], [9.017, 7.318, 15.655], [8.532, 0.984, 20.339], [3.709, 7.26, 18.262], [3.359, 2.36, 21.973], [10.497, 7.335, 19.756], [5.272, 1.122, 20.383], [1.614, 4.758, 23.994], [3.36, 10.333, 22.171], [8.61, 6.204, 22.474], [1.61, 2.318, 23.927], [5.443, 10.253, 14.563], [3.683, 4.419, 15.278], [8.611, 10.015, 23.991], [10.361, 5.088, 22.181], [6.828, 7.136, 19.72], [10.359, 8.868, 23.569], [1.586, 10.298, 18.181], [1.736, 6.297, 20.278], [5.11, 2.317, 23.929], [10.353, 2.363, 21.976], [6.647, 3.24, 19.926], [5.111, 4.757, 23.992], [1.54, 3.164, 17.449], [10.351, 7.615, 21.988], [8.608, 7.572, 23.949], [1.365, 8.823, 19.558], [6.859, 2.361, 21.974], [5.572, 8.88, 19.972], [8.61, 0.951, 22.459], [6.836, 10.469, 19.228], [5.112, 6.2, 22.47], [6.862, 3.61, 23.562], [2.896, 1.669, 17.747], [8.685, 6.483, 20.385], [10.249, 6.404, 18.065], [8.008, 8.742, 17.027], [3.36, 8.866, 23.566], [6.862, 5.086, 22.179], [1.612, 10.013, 23.988], [10.085, 2.12, 19.874], [5.109, 10.013, 23.988], [1.608, 7.572, 23.941], [8.612, 4.759, 23.995], [3.634, 8.368, 19.967], [3.3, 5.172, 19.285], [6.86, 8.866, 23.568], [6.587, 2.004, 18.432], [1.61, 6.201, 22.471], [6.861, 10.333, 22.174], [3.358, 7.611, 21.985], [8.81, 3.535, 19.426], [1.887, 3.582, 19.446], [3.317, 4.443, 13.298], [5.605, 1.936, 16.355], [0.68, 7.635, 16.124], [2.911, 4.711, 17.368], [3.794, 6.499, 15.431], [0.8, 6.238, 11.271], [4.386, 8.164, 16.403], [6.511, 7.872, 15.398], [8.244, 9.95, 15.255], [8.31, 2.307, 10.924], [8.255, 4.811, 15.281], [7.231, 6.984, 17.75], [8.425, 5.075, 17.683], [6.807, 9.015, 13.759], [6.848, 4.224, 12.249], [4.407, 1.042, 13.082], [1.015, 10.29, 13.355], [8.418, 0.334, 17.546], [10.183, 3.536, 14.79], [10.074, 1.389, 15.498], [5.241, 8.091, 12.528], [10.392, 5.697, 14.27]]}, "structure_after_r2SCAN": {"cell_angstrom": [10.5, 10.5, 29.0], "elements": "O Si Si Si O O O Si O O O Si Si O Si O Si Si Si O Si O O Si O O O Si Si O O O O O Si O O Si O O Si O O O O Si O O Si O O O O Si O Si O O O Si Si O O Si O O O O O O O O O O O O O O O Hf O O O Hf O O O Hf O O Hf O Hf O O O O Hf O O O Hf O O Hf O O Hf Hf Hf O O O Hf O Hf O O O O O Hf Hf Hf Hf O O O Hf Hf O O Hf O O O Hf Hf Hf O Hf O O O O O Po Po O O O Po O O O O O Dy Po O Dy Po O Po O O O", "tags": "00111100000110111001000110100110001110100111110011010100111110001101111012212111111212121221211121122221122121122121221212122111122212221121222111111111111111111111111", "positions_angstrom": [[3.377, 3.662, 5.683], [4.443, 4.417, 6.666], [7.247, 6.683, 8.843], [8.724, 0.304, 15.895], [9.099, 4.609, 11.684], [3.06, 9.411, 13.073], [4.053, 10.207, 8.131], [3.452, 9.07, 7.128], [10.32, 10.194, 5.496], [0.429, 7.787, 6.779], [9.6, 4.135, 6.994], [3.792, 8.571, 11.87], [4.802, 0.048, 9.5], [0.727, 4.237, 5.039], [9.258, 0.917, 11.212], [4.012, 1.793, 14.891], [1.103, 7.682, 10.989], [1.226, 7.245, 8.128], [0.24, 4.218, 8.113], [5.944, 1.529, 11.884], [5.361, 7.169, 6.611], [0.87, 9.965, 7.951], [9.397, 2.346, 5.005], [8.682, 5.704, 14.426], [0.046, 1.051, 10.146], [4.699, 8.564, 6.224], [9.865, 0.893, 12.702], [9.644, 3.925, 5.407], [10.428, 0.563, 8.626], [0.147, 0.843, 17.999], [8.938, 10.312, 8.598], [4.219, 6.012, 6.544], [7.773, 5.666, 7.638], [6.551, 6.678, 5.619], [2.594, 3.265, 12.046], [4.308, 1.572, 9.582], [10.392, 3.953, 9.647], [0.819, 9.331, 6.451], [2.43, 1.679, 12.257], [2.749, 7.837, 7.966], [1.814, 3.294, 5.885], [8.066, 8.014, 9.263], [10.26, 8.462, 17.189], [5.498, 3.38, 16.18], [9.967, 3.244, 16.684], [6.748, 2.705, 11.215], [6.019, 4.172, 6.274], [0.948, 5.666, 8.224], [7.886, 9.6, 9.54], [6.37, 10.165, 9.357], [9.992, 1.498, 7.373], [0.505, 8.968, 11.778], [1.41, 1.772, 5.475], [4.45, 3.175, 9.56], [2.364, 9.515, 6.0], [7.235, 5.285, 6.129], [2.719, 7.586, 11.18], [3.383, 3.694, 10.666], [0.665, 7.924, 9.469], [0.076, 4.685, 11.101], [7.651, 5.289, 11.744], [4.112, 3.984, 8.191], [5.928, 7.349, 8.139], [10.37, 1.303, 5.791], [7.185, 5.946, 10.324], [1.054, 3.805, 12.005], [1.483, 3.366, 7.483], [8.382, 10.027, 11.045], [4.221, 9.79, 10.83], [7.748, 1.594, 15.526], [6.042, 3.33, 9.87], [8.346, 4.826, 5.012], [0.435, 8.253, 14.296], [3.119, 4.339, 21.988], [10.118, 9.588, 21.985], [7.902, 8.176, 19.045], [6.618, 6.866, 21.798], [4.596, 5.681, 20.19], [4.311, 2.896, 19.6], [3.199, 1.102, 19.59], [6.02, 9.198, 17.335], [1.333, 0.359, 20.158], [1.574, 3.019, 15.207], [10.119, 2.865, 23.374], [3.219, 9.468, 18.976], [8.367, 1.571, 23.745], [6.488, 4.396, 18.982], [1.368, 0.202, 22.268], [2.308, 8.477, 16.484], [4.868, 6.824, 23.753], [3.119, 2.864, 23.371], [7.855, 6.256, 13.086], [4.87, 0.201, 22.268], [8.902, 6.894, 15.524], [8.324, 0.298, 20.158], [3.334, 6.493, 18.185], [3.117, 1.613, 21.784], [10.256, 6.653, 19.571], [5.034, 0.379, 20.208], [1.372, 4.012, 23.805], [3.118, 9.586, 21.982], [8.369, 5.457, 22.285], [1.368, 1.571, 23.738], [5.651, 10.218, 14.297], [3.636, 3.816, 15.243], [8.369, 9.268, 23.802], [10.119, 4.341, 21.992], [6.594, 6.459, 19.519], [10.118, 8.121, 23.38], [1.371, 9.631, 18.094], [1.463, 5.556, 20.104], [4.869, 1.57, 23.74], [10.111, 1.616, 21.787], [6.444, 2.624, 19.772], [4.869, 4.01, 23.803], [1.35, 2.439, 17.234], [10.11, 6.868, 21.799], [8.366, 6.825, 23.76], [1.171, 8.118, 19.479], [6.617, 1.614, 21.785], [5.33, 8.152, 19.739], [8.368, 0.204, 22.27], [6.608, 9.818, 19.138], [4.871, 5.453, 22.281], [6.62, 2.863, 23.373], [2.661, 0.934, 17.589], [8.444, 5.783, 20.178], [9.974, 5.807, 17.854], [7.795, 8.228, 16.836], [3.119, 8.12, 23.377], [6.621, 4.34, 21.99], [1.37, 9.266, 23.799], [9.853, 1.488, 19.688], [4.868, 9.266, 23.8], [1.366, 6.825, 23.752], [8.37, 4.012, 23.806], [3.354, 7.666, 19.848], [3.07, 4.46, 19.168], [6.619, 8.119, 23.379], [6.366, 1.366, 18.293], [1.369, 5.454, 22.282], [6.62, 9.586, 21.985], [3.116, 6.864, 21.796], [8.549, 2.886, 19.275], [1.619, 2.878, 19.238], [3.422, 3.944, 13.262], [5.724, 1.364, 16.141], [0.559, 7.089, 15.931], [2.851, 3.912, 17.242], [3.634, 5.914, 15.371], [0.51, 6.22, 11.29], [4.226, 7.454, 16.481], [6.335, 7.626, 15.188], [8.289, 9.454, 15.062], [8.267, 2.168, 10.912], [8.063, 4.402, 15.142], [6.889, 6.431, 17.512], [8.167, 4.47, 17.464], [6.767, 8.725, 13.595], [6.739, 4.04, 12.177], [4.28, 0.856, 12.952], [0.93, 10.07, 13.439], [8.336, -0.254, 17.376], [10.016, 3.063, 14.67], [10.221, 0.776, 15.401], [5.13, 7.891, 12.428], [10.248, 5.216, 14.219]]}, "notes_on_the_results": {"known_limit": "Where our DFT code holds a lanthanide's 4f shell in the core, it uses pslibrary's PAW files with an added f projector. That projector was set by agreement with VASP, so a repeat in VASP isn't wholly independent. "}, "run_times": ["melt and quench of 2 cells with the learned potential PET-MAD, 64 runs (167 atoms): 2,096 to 4,806 s each on 4 vCPUs (AMD EPYC, Intel Xeon).", "r²SCAN relaxation in our DFT code, 128 runs (167 atoms): 538 to 2,374 s each on 16 vCPUs (AMD EPYC, Intel Xeon).", "HSE06 single point in our DFT code, 4 runs (167 atoms): 766 to 1,958 s each on 16 vCPUs (AMD EPYC, Intel Xeon)."]}